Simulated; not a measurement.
{"film": "organosilicate glass (SiCOH) with one methyl group to each Si", "guest": "Tl", "method": "Plane-wave PAW DFT in our DFT code, at Γ, in fixed periodic cells with one added atom of the guest. Many starts were proposed by a learned potential, and r²SCAN found every structure here, with a cutoff of 330 eV, coarse grids and a held total spin. Energies are single points at those structures, with a free spin and the program's search for lower electronic states, in r²SCAN, r²SCAN+rVV10 and PBEsol at 570 eV, and in HSE06 and DD-PBE0 at 510 eV. (The cutoffs are smooth, and the program's warnings quote their upper ends, 10% higher.) Another method may prefer another site, spin or path than r²SCAN's. DD-PBE0 is PBE0 with 1/ε∞ of exact exchange, here 0.47. A full shell with a wide gap was tested for a magnetic state only in r²SCAN. There is no spin–orbit coupling, and no thermal or zero-point term. A cell's highest filled and lowest empty Kohn–Sham levels are given where they lie at the guest, shifted for its images, which can put them outside the gap.", "cells": "The film is modelled by 5 periodic cells, with no surface, which were chosen from 12 for a low energy and a wide gap. Each was built from chosen groups, with no dangling bond, by Wooten, Winer and Weaire's bond switching on our own rough springs, at a chosen 1.3 g/cm³, so its chemistry is assumed, and a deposited film has more defects. The learned potential PET-MAD-S 1.6 then relaxed each, with or without a brief anneal, and kept whichever of 70 or more local disturbances lowered it, and r²SCAN+rVV10 relaxed it to zero stress. This record uses 3 of them.", "check_against_measurements": "We found no measured energy of solution or charge level to check these against. Ten ions' bonds in silica, two silicate glasses and As₂Se₃ were a mean of 3.7% from those in X-ray absorption, and mostly too long, which missed our mark of 3%. The measured ions have compensating charges nearby, which these lack, and six are in a glass of another composition.", "known_errors": "Cells scatter by a median 0.14 eV, and in 10 trials another seed's first search moved the stablest energy by a mean of 0.15 eV (each about 6% of a typical one), and at worst by 0.65 eV. In cells four times as large, 9 energies at charge +1 moved by a mean of 0.02 eV (about 1%), 16 at +2 by 0.10 eV (2%), and 10 at higher charges by 0.25 eV (5%), and at worst by 0.53 eV. About a tenth of charged sites have a potential that is centred away from the guest, and can be further off. VASP's r²SCAN, at the same structures, differed from 21 energies of solution by a mean of 0.04 eV (1.5%). A search twice as hard found a site over 0.1 eV lower for 16 of 81 charges, and ended that much higher for 3. Real films have rarer and deeper sites, and other defects, than a few small cells do, and their density may differ.", "film_alone": {"atoms_in_a_cell": {"Si": 22, "C": 22, "O": 33, "H": 66}, "density_g_per_cm3": 1.5, "r²SCAN_permittivity_at_Γ_as_a_median_of_three_cells": {"static": 3.07, "optical": 2.14}, "gap_at_Γ_eV": {"r²SCAN": 6.06, "r²SCAN+rVV10": 5.91, "PBEsol": 5.47, "HSE06": 6.88, "DD-PBE0": 9.55}}, "definitions": "An energy of solution is that of moving one atom from its own crystal (hcp Tl, relaxed in each semilocal method on a dense mesh), or from the vacuum, to the lowest site found in a cell. Any electrons go to or from the middle of that method's gap. A real contact sets another Fermi level, and each eV higher adds the charge × 1 eV, so a negative energy needn't mean that the metal dissolves. A charge is the whole cell's, and needn't be the guest's oxidation state. Its images are corrected by Kumagai and Oba's scheme. Charges from 0 to +2 were tried. A learned potential relaxed over 100 starts in a cell, in its voids and its bonds, and at each charge r²SCAN relaxed the lowest few and some others. The guest replaces no atom, so a slow reaction with the film could end lower. A charge has values only if r²SCAN leaves no loose electron, hole or spin in the film in at least half of the cells, though the film's own bonds may take up or give a pair of electrons. A level under 0 or over the gap lies in a band. Two of the film's atoms count as bonded up to 0.33 Å over their covalent radii's sum, unless both are Si, Ge, B or P and they share two or more N, O or C neighbours. A bond is listed as broken or made only if their distance also changes by over 0.5 Å, and a metal's contacts with metals, Si or Ge aren't listed.", "stablest_charge_at_mid-gap": {"r²SCAN": "+1", "r²SCAN+rVV10": "+1", "PBEsol": "+1", "HSE06": "+1", "DD-PBE0": "+1"}, "its_mean_energy_of_solution_eV": {"from_its_crystal": {"r²SCAN": 0.76, "r²SCAN+rVV10": 0.62, "PBEsol": 0.95}, "from_the_free_atom": {"r²SCAN": -1.32, "r²SCAN+rVV10": -1.74, "PBEsol": -1.44, "HSE06": -1.23, "DD-PBE0": -1.46}}, "references'_moments_μB": {"the_free_atom": 1.0}, "mean_charge_levels_over_the_valence_edge_eV": {"r²SCAN": {"+1/0": 4.08}, "r²SCAN+rVV10": {"+1/0": 4.08}, "PBEsol": {"+1/0": 3.87}, "HSE06": {"+1/0": 4.7}, "DD-PBE0": {"+1/0": 6.3}}, "methods_agree_on": {"the_stablest_charge": true, "the_sign_from_its_crystal": true, "the_sign_from_the_free_atom": true}, "by_charge": {"0": {"mean_from_its_crystal_eV": {"r²SCAN": 1.81, "r²SCAN+rVV10": 1.74, "PBEsol": 2.08}, "mean_from_the_free_atom_eV": {"r²SCAN": -0.27, "r²SCAN+rVV10": -0.61, "PBEsol": -0.31, "HSE06": 0.03, "DD-PBE0": 0.07}, "r²SCAN_lowest_sites": {"cell 1": {"from_its_crystal_eV": 1.78, "film's_bonds_changed": "none", "neighbours_Å": "none (the nearest is H at 2.77)", "guest's_Bader_charge_e": 0.17, "cell's_moment_μB": 1.0, "guest's_Hirshfeld_moment_μB": 0.59, "atoms_within_3.6_Å_of_the_guest_xyz": "H -2.60 0.71 -0.65; H -1.53 -2.18 -1.09; O 2.54 -1.18 -1.01; H 0.18 -1.64 2.60; H -1.01 1.77 -2.32; H -1.04 1.93 2.24; O 2.67 1.40 -0.93; H 0.62 2.44 -2.34; H -1.14 -3.36 0.17; H 0.29 -2.62 -2.40; O 1.65 -3.16 0.41"}, "cell 2": {"from_its_crystal_eV": 1.85, "film's_bonds_changed": "none", "neighbours_Å": "none (the nearest is H at 2.73)", "guest's_Bader_charge_e": 0.15, "cell's_moment_μB": 1.0, "guest's_Hirshfeld_moment_μB": 0.62, "atoms_within_3.6_Å_of_the_guest_xyz": "H -0.21 -1.68 -2.14; H -0.60 2.57 -0.76; H 0.96 2.73 0.10; H 2.30 -1.39 1.49; O 0.33 0.42 3.15; C 0.29 3.19 -0.63; H -3.02 -1.27 -0.21; H 1.72 -2.88 -1.12; C -1.00 -1.86 -2.87"}, "cell 3": {"from_its_crystal_eV": 1.8, "film's_bonds_changed": "none", "neighbours_Å": "none (the nearest is H at 2.84)", "guest's_Bader_charge_e": 0.15, "cell's_moment_μB": 1.0, "guest's_Hirshfeld_moment_μB": 0.64, "atoms_within_3.6_Å_of_the_guest_xyz": "H 0.53 2.36 1.48; H 0.17 2.05 -2.15; H -2.43 -1.69 0.66; O -2.07 -0.15 -2.29; H -0.35 0.27 3.21; H -3.29 1.08 0.31; H 2.24 -1.57 -2.17; H 2.03 -2.50 1.36"}}}, "+1": {"mean_from_its_crystal_eV": {"r²SCAN": 0.76, "r²SCAN+rVV10": 0.62, "PBEsol": 0.95}, "mean_from_the_free_atom_eV": {"r²SCAN": -1.32, "r²SCAN+rVV10": -1.74, "PBEsol": -1.44, "HSE06": -1.23, "DD-PBE0": -1.46}, "r²SCAN_lowest_sites": {"cell 1": {"from_its_crystal_eV": 0.64, "charge_correction_in_that_eV": 0.52, "film's_bonds_changed": "none", "neighbours_Å": "O 2.68", "guest's_Bader_charge_e": 0.84, "cell's_moment_μB": 0, "lowest_empty_level": {"over_the_film's_valence_edge_eV": 3.99, "share_on_the_guest": 0.48}, "atoms_within_3.6_Å_of_the_guest_xyz": "O 1.72 -1.06 -1.76; O 2.13 1.39 0.98; O 1.91 1.48 -1.59; H -1.10 -2.03 1.77; H -2.27 1.57 1.31; O 0.85 -3.03 -0.36; O 2.09 -1.81 1.59; H -2.26 -1.59 -1.63; H -0.14 1.18 3.06; Si 2.26 2.42 -0.30; H -1.78 -2.91 -0.55; Si 1.11 -3.07 1.25; Si 2.53 0.21 -2.43; Si 1.54 -2.70 -1.80"}, "cell 2": {"from_its_crystal_eV": 0.93, "charge_correction_in_that_eV": 0.52, "film's_bonds_changed": "none", "neighbours_Å": "none (the nearest is H at 2.63)", "guest's_Bader_charge_e": 0.85, "cell's_moment_μB": 0, "atoms_within_3.6_Å_of_the_guest_xyz": "H 0.17 -2.57 0.54; H -1.06 -1.79 -1.91; H -2.14 0.79 -1.69; O 2.16 1.83 0.22; H -0.67 0.85 2.67; O 1.03 1.75 -2.12; H 0.62 -1.60 -2.51; O -2.95 -0.69 0.81; H -1.85 1.94 1.90; H 0.10 -1.74 2.78; Si 1.49 2.79 -0.93; H 3.11 -1.11 0.21; C -0.41 -1.85 -2.78; C -1.72 1.15 2.65; O 0.12 3.38 -0.25; H 1.34 -0.52 3.09; H 2.97 -0.74 -1.52; C -0.30 -3.54 0.39; H 1.79 -2.07 2.34"}, "cell 3": {"from_its_crystal_eV": 0.71, "charge_correction_in_that_eV": 0.5, "film's_bonds_changed": "none", "neighbours_Å": "none (the nearest is O at 2.78)", "guest's_Bader_charge_e": 0.84, "cell's_moment_μB": 0, "atoms_within_3.6_Å_of_the_guest_xyz": "O -0.82 2.66 0.02; O 0.48 0.58 -2.69; H 0.44 -2.54 -1.13; O 2.29 1.38 -1.09; O 2.25 1.23 1.49; H 0.82 -2.73 1.06; H 2.32 -1.81 0.80; H -1.92 -1.19 2.10; H -0.49 1.15 2.82; H -1.34 -2.56 -1.20; O -3.23 -0.47 -0.59; Si 1.51 1.84 -2.46; C -0.43 -3.00 -1.60; C 1.85 -2.59 1.40; Si -1.82 2.65 1.33; O -2.99 1.57 1.03; O -2.12 0.43 -2.80; Si 2.95 2.01 0.25"}}}}, "charges_with_no_value": {"+2": "In r²SCAN a hole lies in the film, or in a new bond between its anions, in most or all of the cells."}, "run_times": ["the guest's starting places, by geometry alone, 3 runs: 18 to 33 s each on 4 vCPUs (AMD EPYC 9755).", "relaxations with a learned potential, and not DFT, 18 runs (144 atoms): 5 to 37 s each on one shared H100.", "relaxations at each charge, in r²SCAN at the searches' cutoff, in our DFT code, 3 runs (144 atoms): 58 to 80 s each on one H100.", "single points in r²SCAN, then r²SCAN+rVV10, then PBEsol, with the search for lower states, in our DFT code, 9 runs (143 to 144 atoms): 48 to 553 s each on 8 vCPUs (AMD EPYC, AMD EPYC 9755, Intel Xeon).", "single points in HSE06, then DD-PBE0, with the search for lower states, in our DFT code, 3 runs (143 atoms): 13 to 17 s each on one H200.", "single points in HSE06, then DD-PBE0, with the search for lower states, in our DFT code, 6 runs (144 atoms): 15 to 32 s each on one H100.", "relaxations of the film with the guest taken out, in r²SCAN at the searches' cutoff, in our DFT code, 3 runs (143 atoms): 125 to 329 s each on 4 vCPUs (AMD EPYC 9755).", "the free atom in r²SCAN, in our DFT code (1 atoms): 1,729 s on 8 vCPUs (Intel Xeon).", "the free atom in r²SCAN+rVV10, in our DFT code (1 atoms): 663 s on 8 vCPUs (AMD EPYC).", "the free atom in PBEsol, in our DFT code (1 atoms): 1,357 s on 8 vCPUs (Intel Xeon).", "the free atom in HSE06, in our DFT code (1 atoms): 475 s on 8 vCPUs (Intel Xeon).", "the free atom in DD-PBE0, in our DFT code (1 atoms): 623 s on 8 vCPUs (Intel Xeon).", "the guest's own crystal, relaxed in r²SCAN, in our DFT code (2 atoms): 27 s on 8 vCPUs (AMD EPYC).", "the guest's own crystal, relaxed in r²SCAN+rVV10, in our DFT code (2 atoms): 35 s on 8 vCPUs (Intel Xeon).", "the guest's own crystal, relaxed in PBEsol, in our DFT code (2 atoms): 21 s on 8 vCPUs (Intel Xeon)."]}